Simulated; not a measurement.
{"material": "amorphous SiO₂/largely crystalline HfO₂ with an oxide layer of 50% Al and 50% Po", "family": "dipole layers between amorphous silica and largely crystalline hafnia", "design": {"dopant": "Al", "codopant": "Po", "share": 50}, "added_cations_1e14_per_cm2": {"Al": 3.63, "Po": 3.63}, "method": "Learned potentials made this structure. NEP89 quenched the two films, and PET-MAD relaxed them, and then, with every mass set to 25 u, melted the middle of the stack at 5000 K, held it at 3200 K for 4.5 ps, cooled it to 1400 K in 9 ps and then to 100 K, and relaxed it. r²SCAN at 500 eV (PAW, Γ point, dipole correction) then relaxed it for up to 12 steps, towards 0.12 eV/Å. Atoms tagged 0 stayed where the potentials put them, and those tagged 2 moved as one body. The undoped stacks' and crystalline oxides' values were calculated beforehand in the DFT code, with the same PAW files. A threshold shift is the vacuum step of a blank, which is the same stack with a layer of HfO₂, less this stack's.", "check_against_measurements": "This method missed its check: for six elements, differences between mean shifts were 0.32 V off, where 0.25 was allowed and predicting no change gives 0.44. That supports a large change's direction, and not its size. The other quantities are unchecked. Measured with Al alone, in other stacks: +40 mV for each 10¹⁴/cm² (Suarez-Segovia et al., IEEE Electron Device Letters), and +0.12 V for 0.56 nm of its oxide (Zheng et al., IEEE Transactions on Electron Devices, 2022). No measured shift was compared for Po.", "limits": "There is no silicon channel, gate metal or fixed charge, and the layer was put at the interface by hand. The potentials have no explicit long-range electrostatics. PET-MAD's energies favour large dipoles more than r²SCAN's do, so it probably exaggerates differences between layers. The slab's free faces can set its gap. The melt's height is fixed by an assumed volume for each oxide, which the added thickness mostly repeats.", "note": "This is one small glass. Its step scatters from glass to glass by 0.6 to 1.2 V, depending on the layer, so only the mean of many is a prediction. A state's shares are as the DFT code divides it among the atoms, and another division would give other shares.", "zero_of_the_shifts": "The blank only adds HfO₂ to HfO₂, which should shift nothing, yet its vacuum step lies 0.26 ± 0.05 V from that of the stack with no layer, for an unknown cause. So the zero of these shifts is unsure by about that much, and those from the blank were mostly more negative than the measured ones.", "threshold_shift_of_all_cells_V": {"mean": -0.625, "standard_error": 0.078, "cells": 123, "mean_from_the_stack_with_no_layer": -0.358}, "r2SCAN": {"vacuum_step_hafnia_less_silica_eV": -0.513, "slab_gap_eV": 2.175, "highest_filled_state_shares": {"O": 0.95, "Si": 0.0, "Hf": 0.04, "Po": 0.0, "Al": 0.0}, "lowest_empty_state_shares": {"O": 0.47, "Si": 0.0, "Hf": 0.06, "Po": 0.45, "Al": 0.01}, "threshold_shift_V": -1.012, "largest_force_left_eV_per_angstrom": 0.109, "dopants": {"Al": {"effective_coordination_number": 4.12, "oxygen_bond_angstrom": 1.785, "share_of_its_oxygens_on_Si": 0.38, "share_of_its_oxygens_on_Hf": 0.75}, "Po": {"effective_coordination_number": 3.71, "oxygen_bond_angstrom": 2.113, "share_of_its_oxygens_on_Si": 0.36, "share_of_its_oxygens_on_Hf": 0.64}}, "Si_O_Si_bridges": 37, "oxygens_on_one_Si": 23, "O_O_bonds": 0}, "structure_from_the_learned_potentials": {"cell_angstrom": [10.5, 10.5, 29.0], "elements": "O Si Si O O O Si O O O O Si O Si Si O Si Si O O O Si Si O O O O O O O O O Si O O O Si Si O O O Si O O O O Si O Si O Si O O O O Si O O Si Si O O Si Si O O Si O Si O O O Hf O O Hf O O Hf O O O Hf Hf Hf O O Hf O O Hf O O Hf O O O Hf O O O O O O Hf Hf O O O O O O O O O O O Hf Hf O O O O O O Hf Hf O O Hf O O Hf Hf Hf O O O O Hf O Hf Hf Hf O Po O O O O Al O O O Al Po Po O Po Al Al O O O O O", "tags": "1101111001111010111110111011011110010100000000110000011001111100100100001221221122211221221112221111111221112112122212211121221222112222211112211111111111111111111111", "positions_angstrom": [[1.38, 2.5, 9.65], [1.63, 8.001, 9.32], [0.545, 3.571, 8.782], [2.249, 3.374, 12.104], [0.002, 4.597, 9.903], [9.274, 3.076, 15.231], [7.217, 2.421, 10.395], [4.433, 6.752, 5.195], [5.133, 9.379, 5.691], [9.728, 6.118, 11.933], [4.865, 5.497, 9.419], [10.01, 6.03, 10.374], [0.569, 7.671, 17.739], [8.955, 9.348, 6.831], [4.084, 9.662, 13.867], [5.259, 4.156, 5.251], [2.765, 4.506, 13.134], [1.223, 6.453, 16.872], [2.309, 4.165, 14.761], [3.52, 9.19, 12.424], [8.343, 1.706, 9.461], [8.358, 6.497, 8.085], [3.231, 9.957, 11.05], [7.64, 5.322, 15.704], [2.145, 5.933, 12.711], [4.256, 7.725, 7.632], [8.593, 6.395, 9.664], [10.391, 5.001, 14.243], [6.817, 6.023, 8.009], [5.845, 1.581, 10.134], [1.461, 7.151, 15.409], [5.071, 8.537, 14.484], [5.737, 0.124, 9.422], [9.848, 2.943, 7.808], [9.446, 10.3, 8.045], [2.85, 3.277, 17.99], [4.066, 5.213, 5.629], [1.636, 2.154, 11.252], [5.896, 3.523, 7.661], [5.955, 1.586, 5.736], [10.474, 4.151, 5.518], [6.244, 3.152, 6.115], [1.408, 8.662, 7.868], [2.59, 8.597, 5.628], [10.284, 9.016, 5.906], [8.441, 7.936, 7.405], [7.835, 3.762, 15.436], [9.312, 10.154, 10.871], [6.064, 0.06, 6.349], [7.864, 3.404, 5.929], [1.165, 8.214, 6.335], [2.559, 4.74, 5.181], [1.379, 4.453, 7.684], [7.182, 9.85, 9.501], [7.467, 9.566, 13.08], [1.242, 4.994, 6.133], [0.971, 6.608, 6.164], [2.601, 6.706, 9.298], [4.053, 2.701, 19.025], [8.641, 0.118, 9.44], [4.57, 9.815, 10.148], [6.963, 3.969, 9.946], [9.262, 3.897, 6.593], [3.867, 6.323, 8.422], [2.053, 9.17, 10.303], [5.434, 0.229, 7.849], [4.122, 8.143, 6.034], [0.296, 7.35, 9.897], [6.134, 4.733, 8.722], [9.126, 5.378, 7.235], [7.634, 10.082, 6.192], [3.843, 5.244, 7.228], [0.54, 6.619, 13.613], [5.53, 7.734, 22.002], [5.529, 10.458, 21.808], [9.34, 1.358, 16.484], [9.03, 7.734, 22.0], [7.282, 5.248, 23.763], [3.632, 4.336, 16.358], [7.168, 2.75, 16.528], [9.032, 10.457, 21.809], [0.279, 2.807, 23.813], [9.03, 3.955, 23.39], [9.323, 4.514, 19.595], [7.026, 2.437, 18.586], [3.779, 5.249, 23.764], [9.028, 2.484, 22.0], [5.838, 1.678, 15.003], [3.779, 8.057, 23.815], [7.28, 2.806, 23.819], [9.157, 0.232, 19.52], [6.012, 6.249, 17.958], [7.619, 8.019, 16.311], [9.031, 9.204, 23.392], [0.28, 8.056, 23.815], [0.281, 10.499, 23.766], [2.583, 5.891, 17.654], [1.344, 1.88, 18.594], [8.786, 6.058, 18.324], [3.825, 6.45, 20.171], [6.948, 6.884, 20.221], [7.997, 0.605, 17.848], [0.34, 5.124, 16.81], [0.279, 5.249, 23.764], [2.031, 3.954, 23.39], [5.892, 5.374, 13.993], [4.39, 2.665, 15.761], [4.959, 9.064, 18.65], [7.28, 10.497, 23.766], [9.078, 2.861, 18.416], [7.775, 0.694, 15.02], [9.032, 5.208, 21.806], [3.89, 3.943, 20.154], [2.031, 10.457, 21.809], [5.531, 5.208, 21.807], [5.531, 2.483, 22.003], [7.43, 1.168, 20.193], [5.531, 3.955, 23.39], [7.28, 6.619, 22.29], [8.9, 8.761, 19.378], [5.269, 3.731, 18.247], [0.238, 1.227, 20.198], [2.031, 2.483, 22.001], [2.752, 0.311, 17.483], [3.78, 2.807, 23.816], [3.78, 1.368, 22.292], [5.549, 5.334, 19.603], [7.281, 8.056, 23.817], [2.029, 5.208, 21.807], [2.03, 9.204, 23.391], [2.769, 10.01, 14.742], [0.068, 0.293, 17.884], [0.279, 6.618, 22.289], [5.531, 9.205, 23.392], [0.279, 1.368, 22.29], [2.03, 7.735, 21.999], [3.78, 10.498, 23.767], [5.556, 0.044, 16.277], [10.436, 0.149, 15.225], [6.812, 9.29, 15.126], [7.304, 4.081, 19.827], [7.279, 1.369, 22.292], [3.78, 6.619, 22.289], [2.266, 5.14, 19.67], [7.741, 2.148, 11.931], [9.088, 0.746, 12.718], [0.254, 6.292, 20.072], [3.048, 1.614, 19.793], [4.381, 4.592, 13.032], [7.001, 6.777, 13.171], [0.427, 3.905, 15.538], [9.783, 8.276, 13.319], [6.786, 3.512, 14.184], [4.831, 5.648, 15.559], [4.512, 0.032, 17.718], [8.239, 7.935, 12.062], [6.434, 8.904, 19.983], [0.764, 3.753, 19.55], [1.424, 9.673, 16.251], [9.849, 7.362, 18.938], [7.478, 6.454, 17.09], [5.142, 1.431, 18.604], [0.692, 2.453, 16.638], [4.995, 0.516, 13.665], [2.749, 0.975, 11.249], [0.253, 1.756, 11.97]]}, "structure_after_r2SCAN": {"cell_angstrom": [10.5, 10.5, 29.0], "elements": "O Si Si O O O Si O O O O Si O Si Si O Si Si O O O Si Si O O O O O O O O O Si O O O Si Si O O O Si O O O O Si O Si O Si O O O O Si O O Si Si O O Si Si O O Si O Si O O O Hf O O Hf O O Hf O O O Hf Hf Hf O O Hf O O Hf O O Hf O O O Hf O O O O O O Hf Hf O O O O O O O O O O O Hf Hf O O O O O O Hf Hf O O Hf O O Hf Hf Hf O O O O Hf O Hf Hf Hf O Po O O O O Al O O O Al Po Po O Po Al Al O O O O O", "tags": "1101111001111010111110111011011110010100000000110000011001111100100100001221221122211221221112221111111221112112122212211121221222112222211112211111111111111111111111", "positions_angstrom": [[1.39, 2.536, 9.664], [1.646, 8.028, 9.328], [0.545, 3.571, 8.782], [2.31, 3.528, 12.064], [-0.004, 4.641, 9.897], [9.288, 3.504, 15.108], [7.24, 2.467, 10.411], [4.433, 6.752, 5.195], [5.133, 9.379, 5.691], [9.675, 6.316, 11.926], [4.866, 5.5, 9.419], [10.007, 6.08, 10.388], [0.574, 8.148, 17.604], [8.955, 9.348, 6.831], [4.072, 10.01, 13.834], [5.259, 4.156, 5.251], [2.732, 4.768, 13.017], [1.238, 6.912, 16.757], [2.267, 4.548, 14.658], [3.504, 9.348, 12.461], [8.349, 1.759, 9.447], [8.358, 6.497, 8.085], [3.237, 10.047, 11.042], [7.601, 5.726, 15.641], [2.051, 6.14, 12.51], [4.256, 7.725, 7.632], [8.594, 6.43, 9.66], [10.327, 5.512, 14.272], [6.817, 6.023, 8.009], [5.867, 1.635, 10.116], [1.491, 7.595, 15.288], [5.047, 8.916, 14.525], [5.756, 0.172, 9.424], [9.848, 2.943, 7.808], [9.446, 10.3, 8.045], [2.88, 3.614, 17.754], [4.066, 5.213, 5.629], [1.674, 2.267, 11.276], [5.896, 3.523, 7.661], [5.955, 1.586, 5.736], [10.474, 4.151, 5.518], [6.244, 3.152, 6.115], [1.408, 8.662, 7.868], [2.59, 8.597, 5.628], [10.284, 9.016, 5.906], [8.441, 7.936, 7.405], [7.844, 4.19, 15.299], [9.37, 10.259, 10.848], [6.064, 0.06, 6.349], [7.864, 3.404, 5.929], [1.165, 8.214, 6.335], [2.559, 4.74, 5.181], [1.379, 4.453, 7.684], [7.206, 9.906, 9.525], [7.488, 9.777, 13.005], [1.242, 4.994, 6.133], [0.971, 6.608, 6.164], [2.606, 6.725, 9.298], [4.039, 3.22, 18.884], [8.671, 0.176, 9.44], [4.587, 9.878, 10.166], [6.985, 4.009, 9.942], [9.262, 3.897, 6.593], [3.867, 6.323, 8.422], [2.087, 9.206, 10.302], [5.434, 0.229, 7.849], [4.122, 8.143, 6.034], [0.3, 7.397, 9.896], [6.134, 4.733, 8.722], [9.126, 5.378, 7.235], [7.634, 10.082, 6.192], [3.843, 5.244, 7.228], [0.582, 6.999, 13.505], [5.502, 8.302, 21.887], [5.501, 11.026, 21.694], [9.328, 1.804, 16.374], [9.002, 8.302, 21.886], [7.254, 5.816, 23.649], [3.657, 4.772, 16.239], [7.173, 3.138, 16.357], [9.004, 11.025, 21.694], [0.251, 3.375, 23.699], [9.002, 4.523, 23.276], [9.318, 5.018, 19.461], [7.012, 2.962, 18.451], [3.751, 5.816, 23.649], [9.0, 3.051, 21.886], [5.867, 2.098, 14.782], [3.751, 8.624, 23.701], [7.252, 3.374, 23.704], [9.144, 0.75, 19.436], [5.985, 6.799, 17.822], [7.69, 8.466, 16.177], [9.003, 9.772, 23.277], [0.252, 8.624, 23.7], [0.253, 11.067, 23.651], [2.601, 6.362, 17.533], [1.358, 2.364, 18.498], [8.77, 6.571, 18.21], [3.807, 7.028, 20.053], [6.909, 7.46, 20.089], [7.992, 1.101, 17.752], [0.358, 5.58, 16.755], [0.251, 5.817, 23.649], [2.003, 4.522, 23.275], [5.843, 5.738, 13.876], [4.467, 3.174, 15.491], [4.995, 9.603, 18.514], [7.252, 11.065, 23.651], [9.048, 3.407, 18.262], [7.822, 1.091, 14.823], [9.004, 5.776, 21.691], [3.839, 4.528, 19.936], [2.003, 11.025, 21.694], [5.503, 5.776, 21.693], [5.503, 3.051, 21.888], [7.409, 1.718, 20.07], [5.503, 4.523, 23.276], [7.252, 7.187, 22.175], [8.899, 9.285, 19.261], [5.251, 4.261, 18.071], [0.198, 1.798, 20.086], [2.003, 3.051, 21.886], [2.756, 0.766, 17.382], [3.752, 3.375, 23.702], [3.752, 1.936, 22.177], [5.524, 5.881, 19.461], [7.253, 8.624, 23.703], [2.001, 5.776, 21.692], [2.002, 9.772, 23.276], [2.775, 10.467, 14.679], [0.068, 0.767, 17.796], [0.251, 7.186, 22.174], [5.503, 9.773, 23.277], [0.251, 1.936, 22.176], [2.002, 8.303, 21.884], [3.752, 11.066, 23.652], [5.588, 0.552, 16.146], [10.423, 0.571, 15.127], [6.802, 9.697, 15.023], [7.281, 4.625, 19.674], [7.251, 1.937, 22.177], [3.752, 7.187, 22.175], [2.216, 5.764, 19.604], [7.764, 2.22, 11.936], [9.147, 0.853, 12.766], [0.244, 6.842, 19.945], [3.068, 2.164, 19.73], [4.341, 4.937, 12.918], [6.985, 7.083, 13.039], [0.417, 4.354, 15.482], [9.828, 8.617, 13.139], [6.842, 3.935, 14.013], [4.805, 6.113, 15.425], [4.525, 0.558, 17.574], [8.258, 8.169, 11.933], [6.393, 9.45, 19.881], [0.794, 4.295, 19.387], [1.423, 10.14, 16.178], [9.825, 7.882, 18.799], [7.463, 6.921, 16.969], [5.134, 1.953, 18.472], [0.669, 2.895, 16.544], [5.02, 0.819, 13.532], [2.766, 1.069, 11.24], [0.311, 1.897, 12.031]]}, "run_times": ["melt and quench of 2 cells with the learned potential PET-MAD, 64 runs (166 atoms): 2,505 to 5,119 s each on 4 vCPUs (AMD EPYC, Intel Xeon).", "r²SCAN relaxation, 127 runs (166 atoms): 404 to 3,787 s each on 16 vCPUs (AMD EPYC, Intel Xeon).", "HSE06 single point, 4 runs (166 atoms): 652 to 1,815 s each on 16 vCPUs (AMD EPYC, Intel Xeon)."]}